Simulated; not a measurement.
{"material": "amorphous Ti₀.₈Ca₀.₂O₁.₈ on Si", "family": "amorphous insulators on silicon, germanium and other cubic channels", "design": {"channel": "Si", "host": "Ti", "guest": "Ca", "share": 0.2, "nitrogen": 0}, "what": "one cell of amorphous Ti₀.₈Ca₀.₂O₁.₈", "formula": "Ca8Ti32O72", "method": "Quenched from the melt with the learned potential PET-MAD, which also gave the vibrations, and relaxed with its cell in r²SCAN (our DFT code). The gap with vibrations is from one snapshot, so its difference from the gap at rest is noisy. A gap is at Γ. It passes over one filled level for every 20 anions, and up to as many empty ones that are spread over fewer than ten atoms. The number of empty levels that are passed over is 0 in r²SCAN, 0 in HSE06, and in dielectric-dependent PBE0 0 at rest and 1 in the snapshot. So those four gaps may not all end on the same level. With no empty level passed over in each, and the same filled ones, the gaps would be 3.37, 4.57, 5.21 and 4.89 eV. Our DFT code is version 0.2.0, and VASP is version 6.6.1, in our patched build r10. PET-MAD gives forces in two ways, as the gradient of its energy and by a quicker direct prediction, which needn't agree with it. This cell was quenched with the gradient, and the glasses in the method's own check against measurements with the direct forces. The optical permittivity is from r²SCAN in VASP.", "check_against_measurements": {"summary": "This method failed its check, against internal photoemission from one group on 12 channels and photoemission from seven groups on silicon. Between channels, a change in the insulator's conduction edge over the channel's valence edge was 0.68 eV off (root mean square), where 0.5 was allowed and predicting no change gives 0.70. A change of insulator was 0.69 eV off for electrons, against 0.64, and 0.87 for holes, against 0.92. Without silica, both were about twice as far off as predicting no change. Against internal photoemission, the conduction edges of insulators other than silica lay 0.5 eV too low on silicon, on average, and 0.5 eV too high on germanium. Barriers for holes were 0.7 eV too high on average, and Al₂O₃'s and HfO₂'s on silicon 0.9 to 2.3 eV too high. Nine of the alloy channels weren't compared, SiGe among them. The channel's gap, which the barrier for electrons subtracts, is unchecked, as are the density, the permittivity and the bonds.", "properties": {}}, "caveats": ["By our own rule, a cell is partly crystallised if its cations' strongest Bragg peak is over half a perfect crystal's. Glassy ones have 0.15 to 0.4 of it, and some lie between.", "The hybrid's gaps of these glasses can miss those of real films by about 2 eV either way. Silica's is 9.9 eV against a measured 8.9 (Afanas'ev and Stesmans, 2000)."], "quench_ps": 14.4, "partly_crystallised": false, "density_g_cm3": 3.314, "optical_permittivity_zz": 4.224, "gap_ev": {"r2scan": 3.371, "hse06": 4.569, "dielectric_dependent_pbe0": 5.21, "dielectric_dependent_pbe0_with_vibrations": 4.949}, "cations": {"Ca": {"anions_around": 6.25, "median_bond_angstrom": 2.416}, "Ti": {"anions_around": 5.219, "median_bond_angstrom": 1.891}}, "largest_force_left_ev_angstrom": 0.028, "structure_from_learned_potential": {"lattice_angstrom": [[11.466, 0.0, 0.0], [0.0, 11.466, 0.0], [0.0, 0.0, 11.466]], "sites_fractional": [["O", 0.5664, 0.0544, 0.1965], ["O", 0.2889, 0.1788, 0.6355], ["O", 0.5049, 0.984, 0.9701], ["O", 0.3928, 0.8029, 0.8889], ["Ti", 0.3956, 0.2956, 0.6224], ["Ti", 0.0101, 0.2621, 0.376], ["Ca", 0.7806, 0.8965, 0.1105], ["Ti", 0.1287, 0.1422, 0.5722], ["O", 0.6405, 0.0651, 0.7638], ["O", 0.233, 0.9742, 0.6116], ["O", 0.3165, 0.415, 0.678], ["Ti", 0.4962, 0.1238, 0.8636], ["O", 0.804, 0.1109, 0.1012], ["O", 0.0073, 0.0327, 0.5808], ["O", 0.1544, 0.567, 0.6176], ["Ti", 0.2384, 0.758, 0.1867], ["Ca", 0.0715, 0.4716, 0.2106], ["O", 0.1801, 0.8991, 0.2592], ["O", 0.3211, 0.0288, 0.1283], ["Ti", 0.6224, 0.4303, 0.2301], ["O", 0.0445, 0.2706, 0.5478], ["Ti", 0.3041, 0.3751, 0.3369], ["O", 0.5803, 0.8235, 0.0902], ["Ti", 0.5402, 0.704, 0.636], ["O", 0.5985, 0.5669, 0.7036], ["O", 0.8667, 0.915, 0.4194], ["Ti", 0.2406, 0.0795, 0.2822], ["O", 0.8795, 0.5579, 0.221], ["O", 0.9553, 0.8657, 0.1918], ["O", 0.1432, 0.1287, 0.4096], ["O", 0.2979, 0.5253, 0.4018], ["O", 0.4541, 0.4192, 0.0257], ["O", 0.8943, 0.0008, 0.7851], ["Ti", 0.5513, 0.7474, 0.2236], ["O", 0.553, 0.1075, 0.5529], ["O", 0.1497, 0.965, 0.8388], ["O", 0.7183, 0.8768, 0.9129], ["O", 0.5833, 0.3349, 0.5608], ["O", 0.7122, 0.3513, 0.7374], ["Ti", 0.841, 0.5326, 0.3831], ["Ti", 0.6528, 0.2123, 0.6634], ["Ti", 0.2652, 0.6205, 0.5217], ["O", 0.6776, 0.806, 0.3056], ["Ti", 0.9849, 0.1802, 0.1024], ["O", 0.141, 0.665, 0.2541], ["O", 0.5897, 0.827, 0.7419], ["O", 0.3767, 0.3012, 0.4622], ["O", 0.0016, 0.0099, 0.0022], ["Ti", 0.7621, 0.6911, 0.8884], ["O", 0.4658, 0.4061, 0.2638], ["Ti", 0.4015, 0.5057, 0.1364], ["Ti", 0.8675, 0.05, 0.5162], ["Ti", 0.5489, 0.8257, 0.9101], ["O", 0.8971, 0.15, 0.3993], ["O", 0.4076, 0.8215, 0.2305], ["O", 0.6395, 0.7086, 0.5192], ["O", 0.3363, 0.1418, 0.8902], ["Ti", 0.4572, 0.9608, 0.1235], ["Ca", 0.5975, 0.4568, 0.8946], ["O", 0.3233, 0.2104, 0.2548], ["Ti", 0.2164, 0.4963, 0.7805], ["Ti", 0.7566, 0.8028, 0.4468], ["O", 0.3956, 0.6515, 0.604], ["Ca", 0.0325, 0.8027, 0.3687], ["O", 0.2272, 0.7721, 0.4666], ["O", 0.1119, 0.2664, 0.0576], ["O", 0.2667, 0.4331, 0.174], ["Ti", 0.768, 0.9115, 0.7594], ["O", 0.3479, 0.0145, 0.3871], ["O", 0.848, 0.7678, 0.7689], ["O", 0.9591, 0.2197, 0.9206], ["Ti", 0.3149, 0.9046, 0.5004], ["Ti", 0.5463, 0.9797, 0.6421], ["O", 0.0856, 0.0882, 0.1941], ["O", 0.1512, 0.3427, 0.3427], ["Ca", 0.04, 0.8002, 0.8729], ["O", 0.809, 0.5006, 0.5547], ["O", 0.8406, 0.7045, 0.0275], ["O", 0.5446, 0.5946, 0.1931], ["Ti", 0.3, 0.68, 0.9248], ["Ca", 0.9933, 0.4501, 0.6023], ["Ti", 0.6603, 0.166, 0.1182], ["Ca", 0.5007, 0.178, 0.3662], ["Ti", 0.2605, 0.0574, 0.7688], ["Ti", 0.0747, 0.9332, 0.1292], ["O", 0.5784, 0.2037, 0.984], ["O", 0.3292, 0.6499, 0.086], ["O", 0.361, 0.5628, 0.8501], ["O", 0.463, 0.8681, 0.5532], ["Ti", 0.8433, 0.5382, 0.0639], ["O", 0.7847, 0.1642, 0.6011], ["O", 0.9523, 0.2818, 0.2182], ["Ti", 0.6764, 0.4525, 0.6217], ["O", 0.6915, 0.4839, 0.3576], ["O", 0.7316, 0.9252, 0.5924], ["O", 0.8695, 0.6891, 0.4271], ["O", 0.1185, 0.1571, 0.754], ["Ca", 0.3076, 0.2671, 0.0488], ["O", 0.1602, 0.8081, 0.051], ["O", 0.7902, 0.5386, 0.8946], ["O", 0.7079, 0.4518, 0.0906], ["O", 0.498, 0.2467, 0.7537], ["Ti", 0.0144, 0.08, 0.851], ["O", 0.9569, 0.4271, 0.3992], ["O", 0.2154, 0.3967, 0.9113], ["Ti", 0.0561, 0.3613, 0.9247], ["O", 0.1619, 0.6517, 0.8487], ["O", 0.4254, 0.0106, 0.7442], ["O", 0.6494, 0.2693, 0.2385], ["O", 0.9825, 0.4667, 0.0246], ["O", 0.0541, 0.4339, 0.7827], ["O", 0.6016, 0.6741, 0.9202]]}, "structure_after_r2scan": {"lattice_angstrom": [[11.314, -0.047, 0.005], [-0.047, 11.522, -0.14], [0.005, -0.14, 11.548]], "sites_fractional": [["O", 0.5657, 0.0551, 0.1948], ["O", 0.2901, 0.1792, 0.6351], ["O", 0.5057, 0.9847, 0.9675], ["O", 0.3939, 0.7997, 0.8899], ["Ti", 0.3985, 0.2956, 0.623], ["Ti", 0.0112, 0.2621, 0.3766], ["Ca", 0.7812, 0.9009, 0.1099], ["Ti", 0.1296, 0.1419, 0.5703], ["O", 0.642, 0.0702, 0.7628], ["O", 0.2343, 0.9758, 0.6077], ["O", 0.3175, 0.4133, 0.6805], ["Ti", 0.4985, 0.1244, 0.8607], ["O", 0.8046, 0.1115, 0.1016], ["O", 0.0091, 0.029, 0.5704], ["O", 0.1509, 0.5663, 0.6225], ["Ti", 0.2356, 0.76, 0.1853], ["Ca", 0.0707, 0.47, 0.2154], ["O", 0.1795, 0.9006, 0.26], ["O", 0.3183, 0.0288, 0.127], ["Ti", 0.6228, 0.4327, 0.228], ["O", 0.0442, 0.2695, 0.547], ["Ti", 0.3075, 0.3758, 0.3404], ["O", 0.5812, 0.8263, 0.087], ["Ti", 0.5377, 0.7046, 0.6356], ["O", 0.5948, 0.5687, 0.7014], ["O", 0.8586, 0.9163, 0.4162], ["Ti", 0.243, 0.0805, 0.2825], ["O", 0.8781, 0.5556, 0.2241], ["O", 0.9538, 0.8684, 0.192], ["O", 0.1428, 0.13, 0.4078], ["O", 0.2926, 0.5249, 0.4069], ["O", 0.4569, 0.4183, 0.0326], ["O", 0.8986, 0.9961, 0.7784], ["Ti", 0.5494, 0.7506, 0.2186], ["O", 0.5544, 0.1081, 0.5541], ["O", 0.1539, 0.9666, 0.8376], ["O", 0.7223, 0.8786, 0.9112], ["O", 0.5836, 0.3324, 0.5617], ["O", 0.7159, 0.3585, 0.7346], ["Ti", 0.8406, 0.5326, 0.3855], ["Ti", 0.6565, 0.2155, 0.6655], ["Ti", 0.2581, 0.6231, 0.5251], ["O", 0.6723, 0.8088, 0.3056], ["Ti", 0.9833, 0.1785, 0.1031], ["O", 0.1379, 0.6671, 0.2517], ["O", 0.5905, 0.8271, 0.7417], ["O", 0.3782, 0.3028, 0.4639], ["O", 0.0003, 0.0031, 0.9998], ["Ti", 0.7663, 0.6876, 0.8922], ["O", 0.4652, 0.4133, 0.2686], ["Ti", 0.3994, 0.5066, 0.1402], ["Ti", 0.867, 0.0521, 0.5113], ["Ti", 0.5518, 0.8278, 0.9086], ["O", 0.8941, 0.1497, 0.3954], ["O", 0.4063, 0.8259, 0.2272], ["O", 0.6328, 0.705, 0.515], ["O", 0.3368, 0.1448, 0.8882], ["Ti", 0.456, 0.9613, 0.1188], ["Ca", 0.5885, 0.4642, 0.8914], ["O", 0.3287, 0.2105, 0.2564], ["Ti", 0.2154, 0.4917, 0.7845], ["Ti", 0.7507, 0.8022, 0.4469], ["O", 0.3882, 0.6556, 0.6105], ["Ca", 0.0289, 0.8073, 0.3667], ["O", 0.2229, 0.7719, 0.4674], ["O", 0.1136, 0.2604, 0.0523], ["O", 0.2655, 0.4311, 0.1772], ["Ti", 0.7719, 0.9023, 0.758], ["O", 0.3496, 0.0163, 0.3869], ["O", 0.8527, 0.7631, 0.7708], ["O", 0.9546, 0.2157, 0.9215], ["Ti", 0.315, 0.905, 0.4967], ["Ti", 0.5521, 0.981, 0.6398], ["O", 0.0855, 0.0891, 0.1933], ["O", 0.1519, 0.3397, 0.3421], ["Ca", 0.0495, 0.8026, 0.8701], ["O", 0.8086, 0.5059, 0.5548], ["O", 0.8386, 0.7034, 0.0337], ["O", 0.5454, 0.5969, 0.1949], ["Ti", 0.3062, 0.6738, 0.9269], ["Ca", 0.9893, 0.4461, 0.607], ["Ti", 0.6582, 0.166, 0.1166], ["Ca", 0.5043, 0.1758, 0.3689], ["Ti", 0.2623, 0.0591, 0.766], ["Ti", 0.074, 0.9345, 0.1285], ["O", 0.5779, 0.2038, 0.9846], ["O", 0.3299, 0.6489, 0.0873], ["O", 0.3691, 0.5564, 0.8538], ["O", 0.463, 0.8702, 0.552], ["Ti", 0.8433, 0.5387, 0.0664], ["O", 0.789, 0.1655, 0.6031], ["O", 0.9539, 0.2816, 0.2178], ["Ti", 0.675, 0.4548, 0.6204], ["O", 0.6903, 0.4806, 0.3599], ["O", 0.7282, 0.922, 0.5934], ["O", 0.8663, 0.6916, 0.4272], ["O", 0.1149, 0.1524, 0.7503], ["Ca", 0.311, 0.2657, 0.0511], ["O", 0.1595, 0.8086, 0.0508], ["O", 0.7922, 0.5373, 0.8953], ["O", 0.7064, 0.4535, 0.088], ["O", 0.5007, 0.2494, 0.7552], ["Ti", 0.0139, 0.0783, 0.852], ["O", 0.957, 0.4271, 0.4013], ["O", 0.2159, 0.398, 0.9157], ["Ti", 0.0557, 0.3573, 0.9273], ["O", 0.1653, 0.6457, 0.8526], ["O", 0.4269, 0.0102, 0.7434], ["O", 0.6452, 0.2721, 0.2345], ["O", 0.983, 0.4638, 0.0277], ["O", 0.0553, 0.4255, 0.784], ["O", 0.6041, 0.6752, 0.9184]]}, "run_times": ["r²SCAN and HSE06 on the channel's crystal in our DFT code (8 atoms): 26 s on 16 vCPUs (Intel Xeon).", "melt and quench of the insulator on the channel with PET-MAD, 10 runs (216 atoms): 428 to 1,258 s each on 16 vCPUs (AMD EPYC, Intel Xeon).", "r²SCAN relaxation of the stack in our DFT code, 10 runs (216 atoms): 122 to 504 s each on 16 vCPUs (AMD EPYC, Intel Xeon).", "melt, quench and vibrations of the glass with PET-MAD, on its energy's gradient, 6 runs (112 atoms): 3,859 to 4,606 s each on 4 vCPUs (AMD EPYC).", "r²SCAN relaxation of the glass in our DFT code, 6 runs (112 atoms): 233 to 570 s each on 16 vCPUs (AMD EPYC, Intel Xeon).", "levels of the glass in our DFT code, once with HSE06 and twice with dielectric-dependent PBE0, 6 runs (112 atoms): 355 to 627 s each on 16 vCPUs (AMD EPYC, Intel Xeon)."]}